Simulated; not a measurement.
{"material": "amorphous SiO₂/largely crystalline HfO₂ with an oxide layer of Gd, at 10.9×10¹⁴ cations/cm²", "family": "thinner and thicker dipole layers between amorphous silica and largely crystalline hafnia", "design": {"dopant": "Gd", "codopant": null, "share": 50, "cations": 12}, "added_cations_1e14_per_cm2": {"Gd": 10.88}, "method": "Learned potentials made this structure. NEP89 quenched the two films, and PET-MAD relaxed them, and then, with every mass set to 25 u, melted the middle of the stack at 5000 K, held it at 3200 K for 4.5 ps, cooled it to 1400 K in 9 ps and then to 100 K, and relaxed it. r²SCAN in VASP at 420 eV (PAW, Γ point, dipole correction) then relaxed it for up to 12 steps, towards 0.12 eV/Å. Atoms tagged 0 stayed where the potentials put them, and those tagged 2 moved as one body. A threshold shift is the vacuum step of a blank, which is the same stack with a layer of HfO₂, less this stack's. The learned potential is poor for open 4f shells, so it melted Y in place of Gd, and only the DFT relaxation tells the two apart. There Gd is trivalent, with its 4f electrons held in the core, so their levels are left out of the gap. Our DFT code has no PAW file of Eu, Gd or Yb with 4f in the core, so VASP calculated these cells. The undoped ones are our DFT code's. The blank's layer has as many cations as this one. What HSE06 adds to the blank is taken from a blank with eight. No cell was tested for whether bonds still join the silica to the hafnia.", "check_against_measurements": "At this dose the method failed its check. With La, Al and Y, mean shifts from the blank were 0.37 V off, where predicting no shift gives 0.29, though the three came out in the measured order. From the stack with no layer, which wasn't the check's zero, they were 0.20 V off. The measured values were interpolated or scaled from other doses, and the other elements and quantities are unchecked at this one. Measured with Gd alone, in other stacks: about −0.35 V from a cap of unknown dose, though +0.11 V without the gate's silicon overlayer (Caraveo-Frescas et al., Applied Physics Letters, 2012).", "limits": "There is no silicon channel, gate metal or fixed charge, and the layer was put at the interface by hand. The potentials have no explicit long-range electrostatics. PET-MAD's energies favour large dipoles more than r²SCAN's do, so it probably exaggerates differences between layers. The slab's free faces can set its gap. The melt's height is fixed by an assumed volume for each oxide, which the added thickness mostly repeats.", "note": "This is one small glass. Its step scatters from glass to glass by 0.6 to 1.2 V, depending on the layer, so only the mean of many is a prediction. A state's shares are of its weight inside VASP's PAW spheres, and another division would give other shares.", "zero_of_the_shifts": "The blank only adds HfO₂ to HfO₂, which should shift nothing, yet its vacuum step lies 0.41 ± 0.05 V from that of the stack with no layer, for an unknown cause. So the zero of these shifts is unsure by about that much, and those from the blank were mostly more negative than the measured ones.", "threshold_shift_of_all_cells_V": {"mean": -0.701, "standard_error": 0.078, "cells": 128, "mean_from_the_stack_with_no_layer": -0.291}, "r2SCAN": {"vacuum_step_hafnia_less_silica_eV": -1.575, "slab_gap_eV": 3.849, "highest_filled_state_shares": {"O": 0.92, "Si": 0.0, "Hf": 0.02, "Gd": 0.05}, "lowest_empty_state_shares": {"O": 0.14, "Si": 0.0, "Hf": 0.86, "Gd": 0.0}, "threshold_shift_V": -0.47, "largest_force_left_eV_per_angstrom": 0.1, "dopants": {"Gd": {"effective_coordination_number": 5.3, "oxygen_bond_angstrom": 2.276, "share_of_its_oxygens_on_Si": 0.36, "share_of_its_oxygens_on_Hf": 0.62}}, "Si_O_Si_bridges": 41, "oxygens_on_one_Si": 14, "O_O_bonds": 0}, "structure_from_the_learned_potentials": {"cell_angstrom": [10.5, 10.5, 30.0], "elements": "O O O O Si O O Si O O O Si O O Si O O Si O O O O O O O O O O Si O Si O Si O O Si O Si O O O O Si O Si O O Si O O Si Si Si O O Si O O O O O Si Si O Si Si O Si Si Si O O O O O O O O O O Hf Hf Hf Hf Hf O Hf O O Hf Hf O O O O O O O O Hf O O O Hf Hf O Hf O O Hf Hf O Hf O O Hf O O O O O O Hf O O Hf Hf Hf O O Hf Hf Hf O Hf O O O O O O O O O O O Gd O Gd O Gd O O O Gd O O O O O O O O Gd Gd Gd O Gd O Gd O Gd Gd Gd", "tags": "010000101011000010001100101101100111011101101010101010001111111000110110212121212221211122121222221122121221111222212111122112112111222211111221111111111111111111111111111111", "positions_angstrom": [[1.927, 1.31, 7.408], [8.424, 4.661, 11.523], [3.949, 4.829, 5.637], [0.362, 1.265, 5.288], [1.901, 1.433, 5.776], [4.692, 8.739, 5.153], [6.377, 5.028, 9.966], [2.369, 4.428, 5.767], [0.274, 0.641, 15.888], [0.579, 6.617, 7.211], [2.3, 6.814, 9.935], [5.273, 5.982, 12.748], [9.398, 4.539, 6.988], [5.057, 4.369, 7.838], [8.849, 8.543, 5.833], [2.846, 0.21, 5.261], [1.612, 9.707, 14.115], [0.757, 1.27, 8.525], [10.086, 7.746, 5.112], [2.122, 8.178, 5.632], [9.655, 0.979, 11.408], [10.251, 4.564, 13.902], [7.41, 8.107, 5.2], [7.438, 3.297, 8.214], [4.629, 1.178, 11.634], [5.612, 6.641, 6.447], [4.658, 8.014, 9.422], [1.76, 1.538, 11.968], [5.364, 5.053, 6.407], [0.38, 6.335, 11.783], [8.229, 10.173, 14.057], [6.166, 9.104, 7.271], [8.04, 3.655, 6.736], [4.366, 9.799, 14.36], [0.202, 5.263, 9.327], [8.938, 8.109, 9.095], [9.86, 1.13, 7.72], [0.459, 9.62, 15.268], [7.15, 1.077, 10.765], [0.632, 2.466, 9.653], [2.357, 2.89, 5.214], [8.471, 9.519, 9.813], [7.495, 5.792, 10.868], [6.804, 4.389, 5.926], [0.882, 5.422, 13.066], [1.598, 4.3, 7.223], [3.315, 8.549, 11.708], [5.981, 8.136, 5.964], [5.31, 2.672, 9.764], [1.528, 5.65, 5.012], [5.585, 1.171, 10.348], [9.491, 1.085, 6.133], [6.092, 3.839, 8.957], [8.904, 10.156, 5.681], [3.611, 9.394, 7.459], [0.962, 7.053, 5.694], [4.738, 6.755, 14.038], [10.44, 7.856, 9.627], [8.066, 6.912, 9.79], [1.01, 0.137, 9.698], [6.705, 6.501, 12.127], [8.345, 0.027, 11.079], [3.651, 7.416, 10.618], [8.875, 8.168, 7.407], [4.966, 9.235, 8.35], [0.256, 5.11, 7.726], [5.316, 4.353, 13.101], [0.724, 6.556, 10.21], [3.306, 9.262, 5.86], [0.659, 1.3, 10.849], [5.243, 0.066, 9.23], [8.444, 2.309, 5.913], [2.56, 6.668, 24.925], [2.577, 0.665, 21.244], [2.556, 1.418, 24.928], [4.027, 3.207, 19.802], [6.058, 9.108, 24.984], [4.156, 8.24, 19.379], [4.305, 1.458, 22.974], [0.738, 5.799, 18.974], [9.558, 5.296, 23.454], [4.308, 2.711, 24.558], [0.809, 7.96, 24.556], [4.996, 10.385, 16.098], [7.807, 7.96, 24.556], [1.511, 3.871, 16.871], [0.692, 6.852, 20.719], [1.971, 4.415, 12.497], [7.807, 1.46, 22.973], [0.808, 2.71, 24.557], [0.731, 1.561, 20.792], [2.558, 9.108, 24.988], [3.552, 2.438, 14.268], [0.809, 4.182, 23.168], [0.804, 1.459, 22.972], [2.558, 3.859, 24.986], [9.556, 6.664, 24.926], [7.805, 6.71, 22.971], [9.48, 8.001, 20.965], [9.661, 9.481, 19.45], [6.056, 6.667, 24.926], [9.558, 3.856, 24.979], [7.726, 0.296, 19.316], [2.56, 0.046, 23.459], [7.856, 1.437, 20.931], [6.058, 1.418, 24.928], [6.058, 5.297, 23.455], [7.124, 9.725, 15.176], [1.244, 3.213, 19.89], [7.855, 6.794, 20.721], [4.41, 1.516, 20.796], [7.807, 9.433, 23.168], [6.058, 0.047, 23.458], [9.558, 9.104, 24.979], [6.058, 3.858, 24.983], [6.125, 9.467, 19.549], [4.306, 6.708, 22.969], [9.585, 0.161, 21.289], [9.577, 5.513, 21.223], [1.024, 8.474, 19.546], [5.988, 5.479, 21.274], [4.308, 4.181, 23.169], [4.307, 7.959, 24.556], [7.83, 8.107, 19.107], [5.998, 9.153, 17.515], [7.808, 2.711, 24.557], [4.446, 6.859, 20.885], [5.843, 4.217, 19.485], [4.308, 9.431, 23.169], [2.57, 6.028, 21.191], [4.627, 7.186, 17.561], [7.66, 4.859, 16.892], [9.559, 0.046, 23.456], [0.812, 9.433, 23.169], [2.558, 5.296, 23.456], [7.807, 4.183, 23.167], [6.156, 8.02, 21.022], [4.51, 5.762, 19.155], [6.332, 2.68, 20.656], [6.363, 6.526, 16.801], [0.617, 0.487, 19.124], [9.558, 1.414, 24.929], [0.807, 6.707, 22.971], [9.38, 2.653, 20.779], [8.488, 1.283, 14.269], [9.16, 9.755, 17.502], [3.167, 10.414, 12.672], [5.824, 3.974, 17.497], [2.564, 4.498, 18.7], [3.658, 8.747, 16.721], [3.601, 3.233, 12.189], [4.524, 0.303, 19.253], [9.483, 9.23, 14.623], [6.154, 1.539, 16.124], [7.939, 8.184, 16.671], [6.042, 0.22, 21.356], [4.258, 6.119, 11.438], [3.286, 0.865, 16.819], [7.388, 4.073, 15.086], [9.124, 6.215, 16.694], [0.957, 8.392, 16.23], [3.071, 6.175, 16.88], [8.744, 3.206, 17.561], [2.551, 9.845, 18.43], [9.772, 4.161, 19.323], [1.904, 2.085, 15.709], [7.68, 5.24, 19.217], [3.038, 7.925, 14.71], [1.473, 6.407, 14.238], [8.54, 3.501, 13.296], [7.993, 9.797, 12.491], [8.417, 1.2, 16.636], [0.803, 6.038, 16.325], [5.297, 3.361, 15.313]]}, "structure_after_r2SCAN": {"cell_angstrom": [10.5, 10.5, 30.0], "elements": "O O O O Si O O Si O O O Si O O Si O O Si O O O O O O O O O O Si O Si O Si O O Si O Si O O O O Si O Si O O Si O O Si Si Si O O Si O O O O O Si Si O Si Si O Si Si Si O O O O O O O O O O Hf Hf Hf Hf Hf O Hf O O Hf Hf O O O O O O O O Hf O O O Hf Hf O Hf O O Hf Hf O Hf O O Hf O O O O O O Hf O O Hf Hf Hf O O Hf Hf Hf O Hf O O O O O O O O O O O Gd O Gd O Gd O O O Gd O O O O O O O O Gd Gd Gd O Gd O Gd O Gd Gd Gd", "tags": "010000101011000010001100101101100111011101101010101010001111111000110110212121212221211122121222221122121221111222212111122112112111222211111221111111111111111111111111111111", "positions_angstrom": [[1.927, 1.31, 7.408], [8.534, 4.67, 11.278], [3.949, 4.829, 5.637], [0.362, 1.265, 5.288], [1.901, 1.433, 5.776], [4.692, 8.739, 5.153], [6.471, 5.193, 9.815], [2.369, 4.428, 5.767], [0.338, 0.703, 15.566], [0.579, 6.617, 7.211], [2.363, 6.765, 9.847], [5.464, 5.951, 12.612], [9.398, 4.539, 6.988], [5.057, 4.369, 7.838], [8.849, 8.543, 5.833], [2.846, 0.21, 5.261], [1.588, 9.733, 13.78], [0.757, 1.27, 8.525], [10.086, 7.746, 5.112], [2.122, 8.178, 5.632], [9.62, 1.193, 11.316], [10.42, 4.405, 13.601], [7.41, 8.107, 5.2], [7.438, 3.297, 8.214], [4.646, 1.216, 11.514], [5.612, 6.641, 6.447], [4.684, 8.049, 9.443], [1.718, 1.74, 11.963], [5.364, 5.053, 6.407], [0.346, 6.457, 11.69], [8.273, 10.137, 13.796], [6.166, 9.104, 7.271], [8.04, 3.655, 6.736], [4.389, 9.92, 13.959], [0.195, 5.304, 9.314], [9.05, 8.206, 9.045], [9.86, 1.13, 7.72], [0.521, 9.668, 15.008], [7.179, 1.146, 10.639], [0.63, 2.555, 9.552], [2.357, 2.89, 5.214], [8.627, 9.682, 9.627], [7.628, 5.869, 10.75], [6.804, 4.389, 5.926], [0.955, 5.4, 12.809], [1.598, 4.3, 7.223], [3.304, 8.352, 11.753], [5.981, 8.136, 5.964], [5.353, 2.781, 9.786], [1.528, 5.65, 5.012], [5.615, 1.233, 10.254], [9.491, 1.085, 6.133], [6.135, 3.923, 8.942], [8.904, 10.156, 5.681], [3.611, 9.394, 7.459], [0.962, 7.053, 5.694], [4.878, 6.675, 13.904], [10.568, 7.951, 9.53], [8.18, 7.057, 9.778], [1.066, 0.241, 9.783], [6.87, 6.551, 12.039], [8.41, 0.134, 10.906], [3.7, 7.326, 10.576], [8.875, 8.168, 7.407], [4.966, 9.235, 8.35], [0.256, 5.11, 7.726], [5.564, 4.322, 12.863], [0.768, 6.609, 10.133], [3.306, 9.262, 5.86], [0.65, 1.502, 10.828], [5.244, 0.119, 9.156], [8.444, 2.309, 5.913], [2.795, 6.768, 24.493], [2.815, 0.717, 20.817], [2.791, 1.519, 24.496], [4.28, 3.294, 19.487], [6.293, 9.208, 24.551], [4.352, 8.323, 18.989], [4.54, 1.558, 22.541], [0.961, 5.922, 18.608], [9.794, 5.397, 23.021], [4.543, 2.811, 24.126], [1.044, 8.06, 24.123], [5.131, 10.382, 15.686], [8.042, 8.061, 24.123], [1.599, 3.926, 16.654], [0.906, 6.936, 20.34], [2.033, 4.556, 12.006], [8.042, 1.561, 22.541], [1.043, 2.81, 24.124], [0.956, 1.617, 20.385], [2.794, 9.209, 24.555], [3.612, 2.669, 13.989], [1.045, 4.282, 22.735], [1.039, 1.56, 22.539], [2.793, 3.96, 24.553], [9.792, 6.765, 24.493], [8.04, 6.81, 22.538], [9.693, 8.063, 20.561], [9.889, 9.527, 19.069], [6.291, 6.767, 24.493], [9.793, 3.956, 24.546], [7.926, 0.392, 18.848], [2.795, 0.147, 23.026], [8.092, 1.488, 20.497], [6.293, 1.518, 24.496], [6.293, 5.397, 23.022], [7.1, 9.64, 14.794], [1.504, 3.278, 19.581], [8.072, 6.862, 20.315], [4.658, 1.572, 20.375], [8.043, 9.534, 22.735], [6.293, 0.147, 23.026], [9.794, 9.205, 24.547], [6.294, 3.959, 24.55], [6.339, 9.527, 19.132], [4.541, 6.808, 22.536], [9.788, 0.216, 20.886], [9.809, 5.597, 20.831], [1.238, 8.556, 19.188], [6.217, 5.566, 20.897], [4.543, 4.282, 22.736], [4.543, 8.059, 24.123], [8.034, 8.18, 18.738], [6.167, 9.161, 17.14], [8.043, 2.811, 24.124], [4.67, 6.957, 20.47], [6.082, 4.292, 19.168], [4.543, 9.532, 22.737], [2.802, 6.091, 20.772], [4.829, 7.238, 17.173], [7.828, 4.873, 16.56], [9.795, 0.147, 23.024], [1.047, 9.533, 22.737], [2.793, 5.396, 23.023], [8.042, 4.283, 22.734], [6.37, 8.089, 20.607], [4.8, 5.86, 18.779], [6.574, 2.725, 20.268], [6.544, 6.516, 16.465], [0.792, 0.565, 18.722], [9.793, 1.515, 24.496], [1.042, 6.808, 22.539], [9.614, 2.69, 20.356], [8.531, 1.227, 14.015], [9.392, 9.73, 17.146], [3.079, 10.428, 12.32], [6.023, 3.984, 17.208], [2.821, 4.608, 18.394], [3.85, 8.781, 16.315], [3.734, 3.374, 11.909], [4.775, 0.394, 18.82], [9.522, 9.217, 14.415], [6.283, 1.52, 15.806], [8.118, 8.173, 16.3], [6.289, 0.276, 20.933], [4.414, 6.046, 11.314], [3.422, 0.921, 16.391], [7.559, 4.068, 14.789], [9.294, 6.2, 16.4], [1.114, 8.469, 15.95], [3.272, 6.2, 16.588], [8.877, 3.225, 17.244], [2.754, 9.919, 18.03], [10.031, 4.214, 18.891], [1.957, 2.199, 15.359], [7.893, 5.308, 18.855], [3.132, 7.949, 14.301], [1.603, 6.327, 13.989], [8.645, 3.386, 12.99], [8.104, 9.758, 12.227], [8.546, 1.218, 16.401], [0.982, 6.107, 16.106], [5.421, 3.377, 15.067]]}, "run_times": ["melt and quench of 2 cells with the learned potential PET-MAD, 64 runs (174 atoms): 2,160 to 6,438 s each on 4 vCPUs (AMD EPYC, Intel Xeon).", "r²SCAN relaxation in VASP, 128 runs (174 atoms): 1,332 to 7,507 s each on 16 vCPUs (AMD EPYC, Intel Xeon).", "HSE06 single point in VASP, 4 runs (174 atoms): 1,498 to 1,744 s each on 16 vCPUs (AMD EPYC)."]}